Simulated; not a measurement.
{"formula": "Ba2NiZn3Ge4", "space_group": "P-4m2", "property": "orbital make-up of the electronic states", "method": {"name": "r²SCAN, with Löwdin's projections of the states", "program": "our DFT code", "known_error": "In our tests on 61 crystals, our DFT code and VASP agreed within 0.05 eV on a centre and 1 point on a share nine times in ten, but another choice of orbitals often changes a share by 10 to 60% of itself, and typically moves a centre by 0.1 eV, or by 0.3 for an early metal's d and 0.7 for a metal's p."}, "notes": ["Our DFT code projects the states on free atoms' orbitals, made orthogonal by Löwdin's method, and our own script averages over energy, so counts and shares are approximate.", "A shell's centre is the mean energy of the middle 80% of its filled states, over all its element's atoms, and its marks are the means around their 10% and 90% points. Its count includes its share of the bonds, so a formally empty shell has one too.", "In our tests against measurement (in arXiv:1505.05245 and arXiv:2007.11150), r²SCAN put the d states of Zn and Cd 1.6 to 3.2 eV too high.", "Energies are from the Fermi level, and states are counted down to −12 eV, or −17 for Ba 5p, Zn 3d, Ge 4s and Ge 4p. A shell may have gaps between its marks, so its centre is a mean and needn't be a level. Weight in a distant band can pull a mark far out, and the centre too.", "Densities of states are of both spins, and are converged to about 5%, except beside narrow peaks and in dips. Those at the Fermi level are averaged over about 0.1 eV, so beside a steep edge they take in its tail.", "The rest of the states lies in shells that aren't named, such as most elements' outer s, or in no orbital, as between the atoms. Most metals' empty p shells aren't projected on, so their neighbours' counts and shares take in part of that weight.", "The empty d shell of Ba is projected on for the shares, and not for the counts.", "The d shell of Ba is wide enough to take in part of the neighbours' states, so its weight at the Fermi level can be too high.", "These states are calculated without spin–orbit coupling, which would split Ba 5p."], "values": {"filled_shells": {"Ba 5p": {"electrons_per_atom": 6.0, "centre_eV": -13.3, "lower_mark_eV": -13.5, "upper_mark_eV": -12.0}, "Ni 3d": {"electrons_per_atom": 8.9, "centre_eV": -1.42, "lower_mark_eV": -2.4, "upper_mark_eV": -0.5}, "Zn 3d": {"electrons_per_atom": 10.0, "centre_eV": -7.5, "lower_mark_eV": -7.8, "upper_mark_eV": -7.1}, "Ge 4s": {"electrons_per_atom": 1.7, "centre_eV": -8.28, "lower_mark_eV": -10.3, "upper_mark_eV": -3.5}, "Ge 4p": {"electrons_per_atom": 3.6, "centre_eV": -2.57, "lower_mark_eV": -6.7, "upper_mark_eV": -0.6}}, "states_at_the_fermi_level_per_eV_per_atom": 0.43, "mean_states_per_eV_per_atom_in_ranges_from_the_fermi_level": {"−1.5 to 0 eV": 0.72, "−0.3 to 0 eV": 0.58, "0 to 0.3 eV": 0.3, "0 to 1.5 eV": 0.25}, "shares_at_the_fermi_level_percent": {"Ge 4p": 43, "Ni 3d": 24, "Ba 5d": 19, "Ge 4s": 4, "Zn 3d": 1, "the rest": 10}, "states_at_the_fermi_level_per_eV_per_atom_of_its_element": {"Ba 5d": 0.4, "Ni 3d": 1.02, "Zn 3d": 0.014, "Ge 4s": 0.045, "Ge 4p": 0.46}}, "structure": {"cell": {"a": 4.459, "c": 10.513}, "sites": [["Ba", "2g", 0, 0.5, 0.2444], ["Ni", "1a", 0, 0, 0], ["Zn", "1b", 0.5, 0.5, 0], ["Zn", "2g", 0, 0.5, 0.6323], ["Ge", "1c", 0.5, 0.5, 0.5], ["Ge", "1d", 0, 0, 0.5], ["Ge", "2g", 0, 0.5, 0.8852]], "relaxed_in": "r²SCAN", "starting_structure": "a calculated one from the Alexandria database"}, "ground_state": {"method": "r²SCAN", "program": "our DFT code", "energy_above_hull_meV_per_atom": 83, "magnetic_order": "none"}, "notes_on_the_results": {"notes": ["Within 1.5 eV of the Fermi level the density of states, per eV and atom and averaged over about 0.1 eV, is highest (1.13) at −1.20 eV. It stays above half of that from −2.48 to −0.68 eV, which reaches beyond those 1.5 eV. Within 1.5 eV of the Fermi level it is lowest (0.15) at +1.35 eV."]}, "run_times": {"this_property": ["Our DFT code, r²SCAN single point with density of states, 2 runs (10 atoms, 256 k-points, 1,575-point k-mesh for the density of states): 33 s each on 16 vCPUs (AMD EPYC).", "Of these, the runs added for the analysis of the shells (methods run: r²SCAN) used 8.8 vCPU-minutes.", "Of these, the runs added for the analysis of the Fermi level (methods run: r²SCAN) used 8.8 vCPU-minutes.", "A calculation may also rest on runs that weren't added for it."]}}